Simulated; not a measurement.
{"formula": "Ca2SnS4", "space_group": "Pnma", "property": "phonon spectrum", "method": {"name": "harmonic phonons by finite displacements in r²SCAN+rVV10", "program": "The DFT code for the forces and phonopy 4.13 for the interpolation, with our own scripts for the force constants and sums", "known_error": "In our tests of r²SCAN on insulators without moments, the highest optical frequency at Γ, without any longitudinal shift, was typically 1.3% from the measured one (91 crystals) and the entropy at 298 K 1.2% (62), with nine in ten within about 6 and 4%, but one soft polar mode was 30% too low."}, "notes": ["The force constants are from frozen waves at 8 distinct wavevectors, on a superlattice that is at least 13 Å across.", "The LO–TO splitting is from Born charges and ε∞ found by perturbation theory with r²SCAN.", "The optical frequencies at Γ are without the shift of the longitudinal modes.", "The sums over the modes are given whether or not the crystal survives to each temperature, and leave out anharmonicity and thermal expansion.", "An instability between the calculated wavevectors could be missed, as could a weak one to a uniform strain.", "The Debye temperature is that of a Debye spectrum with the same mean frequency, and can lie far from the usual one, which rests on the sound waves.", "The dispersion's lines are in the reciprocal axes of the conventional cell, and run from Γ up to the wave that doubles the primitive cell. A point with * is interpolated, which is least sure for the lowest branches, and can make a real mode imaginary. At ζ = 0 the longitudinal modes have their shift for that direction.", "Wavevectors q are in the reciprocal axes of the conventional cell.", "The values leave out spin–orbit coupling.", "The remaining notes are on the crystal's structure and ground state.", "The gap in r²SCAN+rVV10 is typically 20 to 30% too narrow, by our tests."], "values": {"has_imaginary_modes": false, "highest_frequency_cm-1": 406, "optical_frequencies_at_gamma_cm-1": [41, 55, 55, 60, 64, 67, 72, 75, 75, 75, 90, 93, 99, 103, 104, 106, 107, 109, 124, 125, 127, 132, 140, 141, 145, 148, 155, 169, 171, 173, 173, 174, 176, 178, 183, 188, 198, 201, 204, 206, 213, 213, 214, 216, 219, 219, 225, 228, 230, 231, 232, 232, 235, 238, 238, 240, 241, 242, 243, 246, 249, 255, 266, 268, 269, 336, 336, 338, 338, 343, 344, 350, 350, 353, 354, 355, 374, 377, 377, 380, 382], "highest_longitudinal_frequency_at_gamma_cm-1": 406, "frequencies_at_zone_boundary_cm-1": {"q = (1/2, 0, 0)": [27, 27, 31, 31, 50, 50, 59, 59, 70, 70, 71, 71, 90, 90, 92, 92, 103, 103, 105, 105, 120, 120, 126, 126, 130, 130, 142, 142, 151, 151, 172, 172, 176, 176, 183, 183, 184, 184, 192, 192, 193, 193, 212, 212, 214, 214, 219, 219, 226, 226, 229, 229, 231, 231, 234, 234, 238, 238, 242, 242, 243, 243, 252, 252, 265, 265, 275, 275, 337, 337, 337, 337, 344, 344, 352, 352, 354, 354, 375, 375, 378, 378, 382, 382], "q = (1/2, 0, 1/2)": [42, 42, 50, 50, 52, 52, 65, 65, 66, 66, 76, 76, 83, 83, 85, 85, 101, 101, 120, 120, 122, 122, 125, 125, 139, 139, 155, 155, 157, 157, 161, 161, 163, 163, 171, 171, 178, 178, 191, 191, 197, 197, 204, 204, 205, 205, 215, 215, 221, 221, 223, 223, 230, 230, 238, 238, 240, 240, 242, 242, 245, 245, 255, 255, 266, 266, 282, 282, 339, 339, 342, 342, 344, 344, 349, 349, 354, 354, 354, 354, 383, 383, 394, 394], "q = (0, 0, 1/2)": [43, 43, 50, 50, 57, 57, 62, 62, 63, 63, 74, 74, 83, 83, 88, 88, 99, 99, 113, 113, 130, 130, 134, 134, 136, 136, 149, 149, 154, 154, 162, 162, 168, 168, 169, 169, 178, 178, 191, 191, 195, 195, 202, 202, 205, 205, 219, 219, 222, 222, 223, 223, 229, 229, 236, 236, 240, 240, 245, 245, 246, 246, 255, 255, 260, 260, 284, 284, 339, 339, 342, 342, 342, 342, 351, 351, 353, 353, 355, 355, 382, 382, 396, 396], "q = (0, 1/2, 0)": [46, 46, 50, 50, 58, 58, 59, 59, 74, 74, 76, 76, 83, 83, 88, 88, 110, 110, 111, 111, 126, 126, 139, 139, 139, 139, 149, 149, 157, 157, 162, 162, 168, 168, 172, 172, 180, 180, 181, 181, 198, 198, 206, 206, 210, 210, 210, 210, 222, 222, 226, 226, 227, 227, 232, 232, 239, 239, 244, 244, 253, 253, 254, 254, 266, 266, 274, 274, 338, 338, 338, 338, 350, 350, 353, 353, 364, 364, 368, 368, 378, 378, 379, 379], "q = (1/2, 1/2, 0)": [47, 47, 47, 47, 57, 57, 57, 57, 76, 76, 76, 76, 85, 85, 85, 85, 114, 114, 114, 114, 132, 132, 132, 132, 142, 142, 142, 142, 159, 159, 159, 159, 172, 172, 172, 172, 179, 179, 179, 179, 201, 201, 201, 201, 211, 211, 211, 211, 226, 226, 226, 226, 229, 229, 229, 229, 239, 239, 239, 239, 253, 253, 253, 253, 271, 271, 271, 271, 338, 338, 338, 338, 351, 351, 351, 351, 366, 366, 366, 366, 378, 378, 378, 378], "q = (1/2, 1/2, 1/2)": [52, 52, 52, 52, 70, 70, 70, 70, 81, 81, 81, 81, 87, 87, 87, 87, 99, 99, 99, 99, 112, 112, 112, 112, 151, 151, 151, 151, 164, 164, 164, 164, 166, 166, 166, 166, 183, 183, 183, 183, 208, 208, 208, 208, 214, 214, 214, 214, 218, 218, 218, 218, 227, 227, 227, 227, 239, 239, 239, 239, 257, 257, 257, 257, 265, 265, 265, 265, 343, 343, 343, 343, 348, 348, 348, 348, 355, 355, 355, 355, 385, 385, 385, 385], "q = (0, 1/2, 1/2)": [58, 58, 58, 58, 68, 68, 69, 69, 72, 72, 80, 80, 86, 86, 88, 88, 95, 95, 106, 106, 110, 110, 118, 118, 138, 138, 160, 160, 162, 162, 162, 162, 168, 168, 172, 172, 180, 180, 183, 183, 208, 208, 208, 208, 211, 211, 214, 214, 220, 220, 222, 222, 226, 226, 228, 228, 237, 237, 242, 242, 256, 256, 256, 256, 259, 259, 271, 271, 340, 340, 346, 346, 348, 348, 349, 349, 355, 355, 355, 355, 383, 383, 388, 388]}, "dispersion_cm-1": {"(ζ, 0, 0)": {"ζ = 0": [0, 0, 0, 41, 55, 55, 60, 64, 67, 72, 75, 75, 75, 90, 93, 99, 103, 104, 106, 107, 109, 124, 125, 127, 132, 140, 141, 145, 148, 155, 170, 171, 173, 173, 174, 175, 178, 183, 188, 198, 204, 207, 212, 213, 213, 216, 216, 219, 220, 225, 228, 230, 231, 232, 232, 235, 238, 238, 241, 242, 243, 245, 249, 255, 265, 268, 269, 279, 336, 336, 338, 338, 343, 344, 350, 353, 353, 355, 374, 376, 377, 380, 382, 382], "ζ = 1/4*": [14, 16, 26, 37, 46, 55, 62, 65, 67, 69, 72, 74, 81, 90, 93, 97, 103, 104, 106, 106, 111, 123, 123, 126, 135, 136, 140, 144, 148, 154, 171, 173, 173, 175, 178, 180, 180, 181, 191, 195, 199, 201, 209, 213, 213, 215, 219, 222, 224, 226, 228, 229, 230, 230, 233, 235, 237, 239, 243, 243, 243, 243, 249, 254, 265, 266, 272, 278, 336, 337, 337, 337, 343, 344, 351, 353, 353, 355, 375, 376, 377, 379, 382, 382], "ζ = 1/2": [27, 27, 31, 31, 50, 50, 59, 59, 70, 70, 71, 71, 90, 90, 92, 92, 103, 103, 105, 105, 120, 120, 126, 126, 130, 130, 142, 142, 151, 151, 172, 172, 176, 176, 183, 183, 184, 184, 192, 192, 193, 193, 212, 212, 214, 214, 219, 219, 226, 226, 229, 229, 231, 231, 234, 234, 238, 238, 242, 242, 243, 243, 252, 252, 265, 265, 275, 275, 337, 337, 337, 337, 344, 344, 352, 352, 354, 354, 375, 375, 378, 378, 382, 382]}, "(0, ζ, 0)": {"ζ = 0": [0, 0, 0, 41, 55, 55, 60, 65, 67, 72, 75, 75, 75, 90, 93, 100, 104, 104, 106, 107, 109, 124, 125, 127, 132, 140, 141, 146, 148, 155, 169, 171, 173, 173, 174, 175, 178, 183, 188, 199, 201, 204, 207, 213, 213, 214, 216, 219, 219, 225, 228, 230, 231, 232, 232, 238, 238, 239, 240, 241, 242, 246, 249, 255, 266, 268, 269, 280, 336, 336, 338, 343, 344, 350, 350, 353, 354, 355, 374, 377, 377, 377, 380, 382], "ζ = 1/4*": [24, 26, 45, 49, 54, 58, 61, 62, 71, 72, 76, 78, 81, 83, 91, 99, 100, 101, 109, 111, 120, 121, 126, 133, 134, 141, 144, 157, 157, 160, 160, 166, 168, 169, 172, 174, 178, 185, 187, 190, 200, 200, 202, 211, 211, 214, 216, 216, 218, 220, 221, 226, 230, 231, 234, 238, 238, 239, 240, 242, 248, 251, 252, 255, 267, 267, 269, 278, 336, 337, 337, 341, 350, 350, 350, 353, 356, 359, 373, 375, 376, 377, 379, 381], "ζ = 1/2": [46, 46, 50, 50, 58, 58, 59, 59, 74, 74, 76, 76, 83, 83, 88, 88, 110, 110, 111, 111, 126, 126, 139, 139, 139, 139, 149, 149, 157, 157, 162, 162, 168, 168, 172, 172, 180, 180, 181, 181, 198, 198, 206, 206, 210, 210, 210, 210, 222, 222, 226, 226, 227, 227, 232, 232, 239, 239, 244, 244, 253, 253, 254, 254, 266, 266, 274, 274, 338, 338, 338, 338, 350, 350, 353, 353, 364, 364, 368, 368, 378, 378, 379, 379]}, "(0, 0, ζ)": {"ζ = 0": [0, 0, 0, 41, 55, 55, 60, 64, 67, 72, 75, 75, 75, 90, 93, 99, 103, 104, 106, 107, 109, 124, 125, 127, 132, 140, 141, 145, 148, 155, 169, 171, 173, 173, 174, 175, 178, 185, 188, 198, 201, 204, 207, 213, 214, 216, 218, 219, 219, 225, 228, 230, 231, 232, 232, 235, 238, 240, 241, 242, 243, 246, 246, 255, 256, 266, 269, 300, 336, 336, 338, 338, 343, 344, 350, 350, 354, 355, 355, 375, 377, 380, 382, 406], "ζ = 1/4*": [32, 34, 41, 55, 57, 57, 58, 59, 63, 70, 72, 75, 84, 86, 87, 91, 98, 103, 106, 112, 114, 126, 131, 133, 134, 138, 142, 143, 149, 161, 162, 166, 168, 171, 175, 177, 182, 185, 186, 192, 197, 198, 204, 209, 211, 214, 214, 220, 223, 225, 226, 227, 228, 235, 235, 237, 237, 237, 243, 243, 244, 244, 248, 252, 262, 265, 275, 295, 337, 338, 339, 341, 341, 344, 349, 351, 352, 355, 356, 365, 378, 382, 389, 402], "ζ = 1/2": [43, 43, 50, 50, 57, 57, 62, 62, 63, 63, 74, 74, 83, 83, 88, 88, 99, 99, 113, 113, 130, 130, 134, 134, 136, 136, 149, 149, 154, 154, 162, 162, 168, 168, 169, 169, 178, 178, 191, 191, 195, 195, 202, 202, 205, 205, 219, 219, 222, 222, 223, 223, 229, 229, 236, 236, 240, 240, 245, 245, 246, 246, 255, 255, 260, 260, 284, 284, 339, 339, 342, 342, 342, 342, 351, 351, 353, 353, 355, 355, 382, 382, 396, 396]}}, "density_of_states": {"bin_width_cm-1": 25, "percent_of_modes": [0, 2, 10, 8, 6, 6, 10, 7, 12, 12, 7, 1, 0, 7, 7, 5, 0]}, "mean_frequency_cm-1": 201, "mean_frequency_by_element_cm-1": {"Ca": 177, "Sn": 148, "S": 226}, "debye_temperature_of_the_mean_frequency_K": 385, "widest_gap_cm-1": 36, "branch_groups": [{"branches": 68, "range_cm-1": [0, 300], "kinetic_energy_percent": {"S": 51, "Ca": 35, "Sn": 14}}, {"branches": 16, "range_cm-1": [336, 406], "kinetic_energy_percent": {"S": 83, "Sn": 15}}], "zero_point_energy_meV_per_atom": 37.4, "vibrational_free_energy_meV_per_atom": {"50 K": 37, "100 K": 33, "200 K": 17, "298 K": -10, "600 K": -135, "1000 K": -359}, "vibrational_entropy_J_per_K_mol_atoms": {"50 K": 3.3, "100 K": 9.9, "200 K": 22.0, "298 K": 30.7, "600 K": 47.2, "1000 K": 59.8}, "isochoric_heat_capacity_J_per_K_mol_atoms": {"50 K": 6.0, "100 K": 13.6, "200 K": 20.5, "298 K": 22.7, "600 K": 24.4, "1000 K": 24.7}, "isochoric_specific_heat_at_298_K_J_per_g_K": 0.487, "mean_on_site_force_constant_N_per_m": {"Ca": 85, "Sn": 249, "S": 115}, "rms_displacement_along_one_axis_at_298_K_Å": {"Ca": 0.117, "Sn": 0.105, "S": 0.116}, "rms_displacement_along_one_axis_at_0_K_Å": {"Ca": 0.055, "Sn": 0.04, "S": 0.056}, "rms_displacement_by_axis_at_298_K_Å": {"Ca": {"a": 0.123, "b": 0.117, "c": 0.111}, "Sn": {"a": 0.112, "b": 0.112, "c": 0.088}, "S": {"a": 0.12, "b": 0.12, "c": 0.107}}}, "structure": {"cell": {"a": 13.862, "b": 8.155, "c": 6.542}, "sites": [["Ca", "4a", 0, 0, 0], ["Ca", "4c", 0.2284, 0.25, 0.4908], ["Sn", "4c", 0.4071, 0.25, 0.915], ["S", "4c", 0.0653, 0.25, 0.7393], ["S", "4c", 0.407, 0.25, 0.2766], ["S", "8d", 0.1695, 0.5212, 0.2485]], "relaxed_in": "r²SCAN+rVV10", "starting_structure": "a calculated one from the Materials Project"}, "ground_state": {"method": "r²SCAN+rVV10", "program": "dft", "energy_above_hull_meV_per_atom": 22, "magnetic_order": "none"}, "notes_on_the_results": {"notes": ["The zone's boundary is listed only where a wave doubles the cell. The softest mode there has 39% of its kinetic energy on S, 37% on Sn and 24% on Ca, and moves the atoms mostly along b."]}, "run_times": {"this_property": ["r²SCAN+rVV10 single point, 115 runs: from 14 s (28 atoms, 32 k-points) to 79 s (56 atoms, 16 k-points) on 16 vCPUs, summing to 69 min.", "r²SCAN DFPT permittivity and Born charges with their ground state (28 atoms, 24 k-points, further k-points of its own for the field's response): 71 s on 16 vCPUs (AMD EPYC).", "phonopy, phonon spectrum and thermal properties from given force constants (28 atoms): 4 s on 4 vCPUs (AMD EPYC).", "phonopy, phonon density of states from given force constants (28 atoms): 2 s on 4 vCPUs (AMD EPYC).", "phonopy, phonon dispersion from given force constants (28 atoms): 1 s on 4 vCPUs (AMD EPYC).", "Together these used 19 vCPU-hours."]}}